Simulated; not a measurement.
{"material": "amorphous Sn₆₂In₂₁Al₁₇ oxide", "family": "amorphous oxide semiconductors", "design": {"base": "Sn", "second": "In", "second_percent": 21, "third": "Al", "third_percent": 17, "fourth": null, "fourth_percent": 0}, "nominal_atomic_percent": {"Al": 6.05, "In": 7.47, "O": 64.41, "Sn": 22.06}, "method": "One cell of this glass, which learned potentials quenched from the melt and DFT then relaxed. One cell's values scatter about the glass's. Springs kept the hot anions from pairing. So fast a quench leaves more disorder than a real glass has, and the composition may really crystallise or unmix. VASP then calculated the cells in r²SCAN+rVV10 at one k-point, without spin. A cell counts as relaxed if no force is over 0.15 eV/Å. A learned potential proposes how the ions follow a strain or a field, and directions in which it slides are pinned. That can leave one cell's modulus a fifth too high. The moduli are Voigt's averages, an upper bound. Neighbours are counted within 1.32 times the cation's usual distance to its three nearest anions, and their means are over the cations. The mean bond length averages each kind of bond's median. The formation energy is from the elements' crystals and molecules, whose runs had their own cutoff and k-meshes, with no correction. The electrons' responses are plain r²SCAN's. The spectrum is of independent electrons on a finer mesh, with the empty bands raised by HSE06's shift. Tauc's line is fitted where α is 30,000 to 200,000 per cm, and no gap is given where it ends well below the cells' lowest transitions. The index is at 633 nm, from ε∞ in a finite field, with that spectrum's dispersion.", "check_against_measurements": {"summary": "Against measurements on dense films and bulk glasses of oxides and oxynitrides, this method's mean error, and its root-mean-square error in a change, were: density 1% low and 5% (45 cases); Young's modulus 18% low and 21% (29 cases); index 1% high and 3% (34 cases); dielectric constant κ 3% low and 37% (76 cases); Tauc gap 13% low and 23% (31 cases, and 1 with no value). Over amorphous materials of all sorts, they were 1% high and 2% for 50 bond lengths, and 1% high and 13% for 53 coordination numbers. No formation energy or thermal conductivity was compared.", "properties": {"density": {"bar": "met", "least_change_taken_as_resolved": "12%"}, "Young's modulus": {"bar": "missed, with an error in a change of 21% (23% among films), against a bar of 11% and 64% for predicting no change", "least_change_taken_as_resolved": "26%"}, "refractive index": {"bar": "missed, with an error in a change of 4.1% among films, against a bar of 3.5% and 19% for predicting no change", "least_change_taken_as_resolved": "7%"}, "dielectric constant κ": {"bar": "missed, with an error in a change of 37% (45% among films), against a bar of 15% and 90% for predicting no change", "least_change_taken_as_resolved": "57%"}, "mean bond length": {"bar": "missed, with an error in a change of 2.7% among films, against a bar of 2% and 22% for predicting no change", "least_change_taken_as_resolved": "4%"}, "mean coordination number": {"bar": "missed, with an error in a change of 13% (15% among films), against a bar of 10% and 69% for predicting no change", "least_change_taken_as_resolved": "17%"}}}, "atoms_in_the_cell": {"Al": 7, "In": 7, "O": 65, "Sn": 22}, "density_g_per_cm3": 6.171, "youngs_modulus_gpa": 132.206, "mean_coordination": 5.667, "mean_bond_length_angstrom": 2.048, "formation_energy_ev_per_atom": -1.985, "bulk_modulus_gpa": 117.088, "shear_modulus_gpa": 50.39, "failures": [], "structure_from_the_learned_potential": {"cubic_cell_side_angstrom": 10.786, "positions_angstrom": {"Al": [[8.759, 3.299, 0.155], [4.619, 10.267, 0.769], [9.561, 1.081, 9.767], [4.255, 4.659, 2.228], [2.61, 1.016, 2.069], [1.406, 6.548, 10.046], [0.838, 0.112, 7.418]], "In": [[1.797, 6.218, 6.293], [7.928, 0.181, 1.803], [0.458, 3.789, 8.456], [9.433, 6.452, 0.583], [5.613, 2.233, 0.829], [9.868, 9.057, 9.146], [3.334, 1.797, 8.166]], "O": [[0.092, 3.092, 4.283], [6.413, 0.464, 5.042], [3.817, 3.165, 1.263], [9.048, 3.632, 1.998], [9.685, 2.815, 9.44], [3.71, 1.867, 6.019], [0.263, 9.097, 7.314], [8.01, 9.231, 4.823], [2.211, 3.053, 9.43], [5.51, 3.105, 4.453], [2.259, 8.225, 9.59], [1.259, 2.169, 1.46], [2.594, 10.645, 8.012], [4.188, 9.946, 4.69], [1.732, 5.758, 8.32], [8.339, 3.007, 5.034], [2.338, 4.119, 5.638], [3.959, 8.827, 1.532], [6.911, 1.778, 2.586], [8.242, 4.947, 10.627], [5.418, 4.709, 9.851], [8.581, 9.088, 2.241], [2.62, 7.617, 3.758], [2.759, 1.851, 3.66], [7.229, 2.615, 10.322], [1.755, 10.215, 2.778], [0.197, 8.833, 4.483], [10.446, 4.886, 6.928], [8.279, 10.617, 9.494], [7.627, 6.698, 1.757], [0.414, 4.934, 10.742], [9.318, 1.454, 0.728], [3.899, 5.916, 6.62], [8.03, 5.289, 3.998], [6.238, 7.391, 6.144], [6.278, 0.13, 0.516], [4.462, 0.698, 2.28], [4.788, 7.241, 8.632], [10.502, 7.255, 9.835], [2.347, 4.835, 2.31], [4.708, 6.221, 1.38], [2.921, 0.19, 0.456], [0.605, 5.868, 4.622], [6.075, 4.198, 1.832], [7.176, 7.274, 9.925], [6.084, 8.214, 3.607], [0.104, 9.631, 0.699], [2.682, 8.268, 6.452], [0.061, 0.186, 9.061], [2.933, 5.54, 10.421], [4.567, 3.682, 7.648], [1.346, 0.235, 5.602], [7.092, 1.707, 7.663], [9.686, 0.541, 3.231], [1.589, 7.254, 1.07], [4.494, 5.469, 3.832], [9.111, 6.977, 5.291], [4.768, 9.726, 9.81], [10.143, 7.086, 2.495], [8.425, 8.319, 7.727], [9.464, 0.161, 6.479], [5.516, 9.87, 7.401], [7.123, 4.993, 7.593], [1.052, 2.04, 7.264], [5.091, 1.702, 9.365]], "Sn": [[8.069, 7.448, 3.556], [8.007, 1.296, 5.936], [4.315, 4.282, 5.59], [1.232, 6.395, 2.837], [10.51, 9.537, 2.658], [10.375, 2.248, 2.524], [6.32, 0.065, 9.08], [7.284, 3.58, 3.326], [2.06, 9.156, 0.589], [6.458, 5.852, 0.375], [2.195, 9.403, 4.815], [6.426, 3.413, 8.608], [1.68, 2.256, 5.334], [9.637, 4.912, 5.189], [9.528, 8.838, 6.067], [3.665, 8.936, 8.238], [6.861, 6.982, 7.974], [3.847, 5.437, 8.648], [6.032, 9.225, 5.488], [4.44, 7.432, 2.914], [2.069, 3.864, 0.472], [4.633, 1.186, 4.309]]}}, "structure_relaxed_by_dft": {"cubic_cell_side_angstrom": 10.771, "positions_angstrom": {"Al": [[8.751, 3.302, 0.145], [4.609, 10.26, 0.766], [9.569, 1.072, 9.769], [4.247, 4.66, 2.217], [2.604, 1.021, 2.059], [1.4, 6.545, 10.034], [0.835, 0.107, 7.405]], "In": [[1.805, 6.237, 6.284], [7.911, 0.175, 1.804], [0.462, 3.774, 8.43], [9.429, 6.418, 0.594], [5.606, 2.234, 0.822], [9.859, 9.036, 9.146], [3.338, 1.79, 8.151]], "O": [[0.089, 3.093, 4.272], [6.408, 0.467, 5.036], [3.808, 3.16, 1.263], [9.035, 3.641, 1.988], [9.689, 2.804, 9.435], [3.714, 1.842, 6.009], [0.273, 9.07, 7.31], [8.003, 9.225, 4.827], [2.218, 3.055, 9.412], [5.494, 3.11, 4.428], [2.247, 8.218, 9.578], [1.254, 2.162, 1.459], [2.597, 10.629, 7.989], [4.183, 9.929, 4.679], [1.717, 5.752, 8.304], [8.32, 3.006, 5.027], [2.354, 4.113, 5.648], [3.946, 8.821, 1.53], [6.907, 1.781, 2.581], [8.218, 4.942, 10.591], [5.411, 4.695, 9.835], [8.565, 9.068, 2.247], [2.614, 7.609, 3.754], [2.752, 1.845, 3.651], [7.226, 2.604, 10.306], [1.75, 10.203, 2.762], [0.204, 8.812, 4.479], [10.367, 4.862, 6.945], [8.282, 10.6, 9.49], [7.609, 6.678, 1.762], [0.397, 4.929, 0.001], [9.311, 1.451, 0.738], [3.899, 5.925, 6.612], [8.002, 5.291, 4.0], [6.224, 7.374, 6.124], [6.27, 0.124, 0.513], [4.455, 0.702, 2.271], [4.776, 7.226, 8.626], [10.482, 7.233, 9.829], [2.344, 4.83, 2.313], [4.693, 6.224, 1.364], [2.912, 0.2, 0.445], [0.61, 5.838, 4.627], [6.06, 4.199, 1.819], [7.157, 7.284, 9.911], [6.078, 8.214, 3.597], [0.082, 9.616, 0.695], [2.691, 8.264, 6.44], [0.077, 0.181, 9.051], [2.915, 5.527, 10.407], [4.57, 3.673, 7.625], [1.337, 0.237, 5.587], [7.097, 1.702, 7.642], [9.672, 0.536, 3.242], [1.59, 7.252, 1.074], [4.492, 5.474, 3.821], [9.101, 6.964, 5.298], [4.76, 9.715, 9.793], [10.129, 7.072, 2.502], [8.404, 8.32, 7.723], [9.47, 0.154, 6.479], [5.535, 9.842, 7.394], [7.116, 4.987, 7.568], [1.043, 2.032, 7.248], [5.092, 1.699, 9.35]], "Sn": [[8.054, 7.436, 3.557], [8.017, 1.284, 5.918], [4.329, 4.3, 5.581], [1.228, 6.388, 2.842], [10.493, 9.517, 2.661], [10.353, 2.241, 2.521], [6.326, 0.062, 9.068], [7.264, 3.588, 3.316], [2.045, 9.152, 0.587], [6.443, 5.857, 0.367], [2.194, 9.397, 4.809], [6.427, 3.405, 8.591], [1.682, 2.258, 5.323], [9.613, 4.909, 5.189], [9.521, 8.815, 6.069], [3.66, 8.921, 8.227], [6.852, 6.975, 7.958], [3.838, 5.42, 8.638], [6.023, 9.214, 5.479], [4.433, 7.43, 2.905], [2.058, 3.851, 0.475], [4.63, 1.185, 4.298]]}}, "run_times": ["melt and quench on the learned potential PET-MAD-S 1.6 (with VASP's single points, to correct its pressure), 6 runs (101 to 104 atoms): 3,088 to 4,959 s each on 16 vCPUs (AMD EPYC).", "r²SCAN+rVV10 relaxation in VASP, 6 runs (101 to 104 atoms): 423 to 913 s each on 16 vCPUs (AMD EPYC, Intel Xeon).", "r²SCAN response to a field in VASP, 4 runs (101 to 104 atoms): 1,495 to 3,476 s each on 16 vCPUs (AMD EPYC, Intel Xeon).", "r²SCAN+rVV10 force constants in VASP, 4 runs (101 to 104 atoms): 815 to 1,253 s each on 16 vCPUs (AMD EPYC, Intel Xeon).", "r²SCAN+rVV10 elastic constants in VASP, 6 runs (101 to 104 atoms): 1,155 to 2,453 s each on 16 vCPUs (AMD EPYC).", "HSE06 levels in VASP, 4 runs (101 to 104 atoms): 273 to 397 s each on 16 vCPUs (AMD EPYC, Intel Xeon).", "r²SCAN optical spectrum in VASP, 4 runs (101 to 104 atoms): 1,925 to 2,572 s each on 16 vCPUs (AMD EPYC)."]}